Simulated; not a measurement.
{"formula": "Ba2NiRuO6", "space_group": "P6_3/mmc", "property": "magnetic ground state among collinear orders", "method": {"name": "r²SCAN+U (U = 2.4 eV on Ni)", "program": "dft", "known_error": "On oxides and halides with a U in our tests, it told rightly whether a magnet has a net moment or is an antiferromagnet in 158 of 184, missed measured ordered moments by 0.3 μB on average, and gave an order to 10 of 11 that really have none. Its competing phases and elements may have used any of our builds. Put on one zero, their energies agreed within 0.13 meV per atom in nine of ten, but about one magnetic run in fifty ended in another state."}, "notes": ["The moments are spins alone, and a site's is that within a sphere whose radius is about 0.4 of its atom's shortest bond. That holds only a third to three quarters of a 4d or 5d ion's spin.", "A label such as O1 counts that element's sites, in the structure's order."], "caution": "Some of these results are doubtful; see the notes after them.", "values": {"magnetic_order": "antiferromagnetic", "kind_of_order_is_decided_in_this_method": false, "net_moment_μB_per_formula_unit": 0.0, "site_moments_μB": {"Ni": [1.49, -1.49], "Ru": [1.31, -1.31], "O1": [0.21, -0.21], "O3": [0.2, -0.2]}, "list_of_orders": [{"order": "parallel spins", "energy_meV_per_magnetic_atom": 0}, {"order": "the ground state's order (spins opposed in all of the Ru–Ru pairs at 2.75 Å, none of the Ni–Ni pairs at 3.96 Å, none of the Ni–Ru pairs at 4.00 Å and none of the Ru–Ru pairs at 6.73 Å)", "energy_meV_per_magnetic_atom": 0.1}, {"order": "spins opposed in half of the Ru–Ru pairs at 2.75 Å, none of the Ni–Ni pairs at 3.96 Å, 1/4 of the Ni–Ru pairs at 4.00 Å and half of the Ru–Ru pairs at 6.73 Å", "energy_meV_per_magnetic_atom": 5.4}, {"order": "Ni opposed to Ru (spins opposed in none of the Ru–Ru pairs at 2.75 Å, none of the Ni–Ni pairs at 3.96 Å, all of the Ni–Ru pairs at 4.00 Å and none of the Ru–Ru pairs at 6.73 Å)", "energy_meV_per_magnetic_atom": 17.2}, {"order": "spins opposed in none of the Ru–Ru pairs at 2.75 Å, all of the Ni–Ni pairs at 3.96 Å, all of the Ni–Ru pairs at 4.00 Å and all of the Ru–Ru pairs at 6.73 Å", "energy_meV_per_magnetic_atom": 145}]}, "structure": {"cell": {"a": 5.696, "c": 18.943}, "sites": [["Ba", "2a", 0, 0, 0], ["Ba", "2c", "1/3", "2/3", 0.25], ["Ba", "4f", "1/3", "2/3", 0.6193], ["Ni", "4f", "1/3", "2/3", 0.058], ["Ru", "4e", 0, 0, 0.1775], ["O", "6g", 0.5, 0, 0], ["O", "6h", 0.8511, 0.7022, 0.25], ["O", "12k", 0.1643, 0.3286, 0.1257]], "relaxed_in": "r²SCAN+U (U = 2.4 eV on Ni)", "starting_structure": "a calculated one from the Materials Project"}, "ground_state": {"method": "r²SCAN+U", "program": "dft", "energy_above_hull_meV_per_atom": 55}, "notes_on_the_results": {"notes": ["By their coarse meshes of k-points, the list's energies can be several meV off.", "Another structure of this formula, one from Alexandria in space group Fm-3m, lies 33 meV per atom below the crystal.", "The magnetic order is undecided, since the lowest states are too close to rank with confidence. One of them has a net moment of 4.0 μB per formula unit, and the values are for another. Spins are opposed in all of the Ru–Ru pairs at 2.75 Å and in none of the Ni–Ni pairs at 3.96 Å. The pairs that O bridges at over 140° are Ni–O–Ni at 3.96 Å (180°), all parallel; and Ni–O–Ru at 3.99 Å (174°), all parallel.", "This is the lowest state found from 54 collinear starts. The list's distances and energies, per Ni or Ru atom, are from rougher runs with fewer k-points, on the structure relaxed from parallel spins. With the two compared states relaxed and with the full k-points, this state lies 1.1 meV per Ni or Ru atom below parallel spins. The list leaves out further states, from +9.6 up.", "The Ru ions lie on a symmetry axis and, by a rough count from the net moment, may have their d level partly filled, and no run started from a Jahn–Teller distortion that alternates from ion to ion. So r²SCAN+U could have missed a gap that needs such a distortion, or an order of the orbitals or charges.", "The electrons with a U may settle in several states, and this is the lowest that a search found in this cell.", "The ground state's Fermi level lies about 0.8 eV below a gap of about 0.4 eV, with 4 holes between them for every 40 atoms.", "The crystal comes out as a metal with its U, which suits insulators: a U favours moments, and an order of charges or orbitals that would open a gap can be missed.", "The ground state leaves out spin–orbit coupling, which is strong on Ru, and can change or remove the moments, and with them the order and any gap."]}}